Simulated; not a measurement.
{"material": "amorphous SiO₂/largely crystalline HfO₂ with an oxide layer of 75% Sn and 25% Nd", "family": "dipole layers between amorphous silica and largely crystalline hafnia", "design": {"dopant": "Sn", "codopant": "Nd", "share": 25}, "added_cations_1e14_per_cm2": {"Nd": 1.81, "Sn": 5.44}, "method": "Learned potentials made this structure. NEP89 quenched the two films, and PET-MAD relaxed them, and then, with every mass set to 25 u, melted the middle of the stack at 5000 K, held it at 3200 K for 4.5 ps, cooled it to 1400 K in 9 ps and then to 100 K, and relaxed it. r²SCAN in our DFT code at 500 eV (PAW, Γ point, dipole correction) then relaxed it for up to 12 steps, towards 0.12 eV/Å. Atoms tagged 0 stayed where the potentials put them, and those tagged 2 moved as one body. The undoped stacks' and crystalline oxides' values were calculated beforehand in our DFT code, with the same PAW files. A threshold shift is the vacuum step of a blank, which is the same stack with a layer of HfO₂, less this stack's. The learned potential is poor for open 4f shells, so it melted La in place of Nd, and only the DFT relaxation tells the two apart. There Nd is trivalent, with its 4f electrons held in the core, so their levels are left out of the gap.", "check_against_measurements": "This method missed its check: for six elements, differences between mean shifts were 0.32 V off, where 0.25 was allowed and predicting no change gives 0.44. That supports a large change's direction, and not its size. The other quantities are unchecked. No measured shift was compared for Nd. No measured shift was compared for Sn.", "limits": "There is no silicon channel, gate metal or fixed charge, and the layer was put at the interface by hand. The potentials have no explicit long-range electrostatics. PET-MAD's energies favour large dipoles more than r²SCAN's do, so it probably exaggerates differences between layers. The slab's free faces can set its gap. The melt's height is fixed by an assumed volume for each oxide, which the added thickness mostly repeats.", "note": "This is one small glass. Its step scatters from glass to glass by 0.6 to 1.2 V, depending on the layer, so only the mean of many is a prediction. A state's shares are as our DFT code divides it among the atoms, and another division would give other shares.", "caution": "Some of these results are doubtful; see the notes after them.", "zero_of_the_shifts": "The blank only adds HfO₂ to HfO₂, which should shift nothing, yet its vacuum step lies 0.26 ± 0.05 V from that of the stack with no layer, for an unknown cause. So the zero of these shifts is unsure by about that much, and those from the blank were mostly more negative than the measured ones. This layer's mean shift is negative from the blank and positive from the stack with no layer, so the calculation doesn't show which way it moves a threshold.", "threshold_shift_of_all_cells_V": {"mean": -0.174, "standard_error": 0.07, "cells": 122, "mean_from_the_stack_with_no_layer": 0.072}, "r2SCAN": {"vacuum_step_hafnia_less_silica_eV": -0.37, "slab_gap_eV": 0.887, "highest_filled_state_shares": {"O": 0.96, "Si": 0.0, "Hf": 0.04, "Nd": 0.0, "Sn": 0.0}, "lowest_empty_state_shares": {"O": 0.52, "Si": 0.02, "Hf": 0.02, "Nd": 0.0, "Sn": 0.44}, "threshold_shift_V": -0.378, "largest_force_left_eV_per_angstrom": 2.468, "dopants": {"Nd": {"effective_coordination_number": 6.36, "oxygen_bond_angstrom": 2.424, "share_of_its_oxygens_on_Si": 0.15, "share_of_its_oxygens_on_Hf": 0.77}, "Sn": {"effective_coordination_number": 4.54, "oxygen_bond_angstrom": 2.009, "share_of_its_oxygens_on_Si": 0.27, "share_of_its_oxygens_on_Hf": 0.5}}, "Si_O_Si_bridges": 44, "oxygens_on_one_Si": 8, "O_O_bonds": 0}, "structure_from_the_learned_potentials": {"cell_angstrom": [10.5, 10.5, 29.0], "elements": "O Si Si O Si Si O O O O O O O O Si Si O Si O O Si O Si O O O O O O O O O Si Si Si Si O Si O O O O O O O O O Si Si Si O O Si O Si Si Si O O Si O Si O O O O O O O O Si O O O O Hf O Hf Hf O O Hf O O Hf O O O O O O O O O Hf O O O O Hf Hf O Hf Hf Hf O O Hf O Hf O O Hf Hf Hf O Hf O Hf Hf O Hf O O O O O O O O O O O O Hf O O Hf O O Hf Hf O O Nd O Sn O Sn O O O Nd O Sn Sn O O O Sn Sn O O O O O O", "tags": "00111101010010011110101010000111100000111001111110000100010111100000100121211221211121122222111212121221122221222221121211111112212111122221121211111111111111111111111", "positions_angstrom": [[3.792, 8.636, 7.537], [7.759, 6.128, 5.804], [9.456, 0.685, 8.962], [4.637, 7.968, 14.522], [10.151, 8.924, 8.518], [3.538, 8.945, 10.599], [2.529, 9.743, 5.608], [4.308, 5.18, 9.744], [0.84, 8.974, 7.411], [9.727, 7.385, 8.872], [9.82, 1.981, 7.94], [0.315, 0.647, 5.92], [2.293, 7.912, 10.415], [5.934, 2.507, 5.514], [5.158, 8.145, 8.278], [7.469, 0.616, 11.329], [8.656, 3.537, 11.507], [3.155, 1.132, 8.968], [4.365, 6.088, 16.385], [5.305, 6.587, 7.896], [7.717, 8.456, 12.953], [7.894, 6.068, 7.415], [4.671, 5.016, 11.314], [7.062, 10.428, 5.468], [6.67, 3.058, 9.573], [6.581, 5.103, 5.356], [7.075, 1.338, 7.666], [5.059, 8.904, 5.231], [7.426, 7.683, 5.395], [4.897, 8.402, 9.832], [9.038, 2.688, 16.423], [6.208, 0.628, 10.243], [7.518, 4.101, 10.512], [0.003, 4.905, 5.943], [1.467, 10.311, 6.693], [2.9, 5.617, 5.737], [6.392, 8.9, 7.536], [5.436, 4.038, 5.821], [3.607, 3.832, 11.757], [4.154, 6.322, 12.21], [8.646, 1.159, 10.274], [0.161, 3.307, 5.79], [8.515, 2.015, 5.617], [6.28, 4.771, 11.41], [7.897, 9.625, 11.809], [0.119, 10.13, 9.582], [2.681, 2.504, 9.705], [10.073, 3.626, 12.317], [6.116, 1.626, 8.948], [7.073, 1.446, 6.047], [10.377, 5.223, 7.542], [4.625, 1.343, 8.245], [3.629, 8.592, 5.901], [8.453, 5.123, 9.635], [6.535, 8.962, 5.897], [9.963, 1.967, 6.32], [4.356, 5.309, 8.161], [1.755, 5.018, 10.362], [9.2, 5.596, 5.222], [2.22, 3.527, 10.867], [3.192, 10.428, 10.05], [4.771, 7.765, 12.965], [8.898, 9.905, 8.032], [1.372, 5.433, 5.269], [4.016, 4.548, 5.15], [2.956, 5.472, 7.363], [5.168, 4.098, 7.437], [2.117, 0.875, 7.766], [9.815, 2.926, 13.735], [3.246, 7.139, 5.329], [9.157, 5.873, 8.395], [7.202, 1.438, 12.695], [4.297, 7.478, 23.85], [8.558, 9.914, 17.153], [0.799, 10.292, 23.805], [5.99, 8.118, 19.335], [4.731, 6.424, 19.428], [0.799, 3.672, 22.315], [4.299, 8.924, 22.328], [6.488, 7.428, 17.22], [6.051, 5.087, 21.833], [8.321, 2.929, 18.318], [7.35, 6.511, 19.809], [7.924, 6.309, 15.302], [4.298, 3.671, 22.317], [4.365, 8.964, 20.274], [6.328, 7.704, 12.571], [6.051, 10.337, 21.843], [0.798, 5.037, 23.79], [7.796, 10.291, 23.804], [7.801, 5.038, 23.79], [2.549, 5.086, 21.834], [7.766, 3.813, 20.194], [4.216, 2.63, 17.25], [2.611, 5.181, 19.719], [7.796, 2.234, 23.846], [0.935, 6.334, 19.746], [7.796, 7.478, 23.849], [2.831, 0.931, 19.216], [6.048, 6.334, 23.42], [9.414, 9.748, 19.063], [4.296, 2.232, 23.848], [0.799, 8.925, 22.33], [0.407, 3.206, 15.491], [1.153, 1.947, 18.943], [2.549, 2.557, 22.033], [9.549, 7.811, 22.038], [7.798, 8.925, 22.329], [9.547, 10.337, 21.848], [6.023, 4.893, 19.697], [6.048, 7.81, 22.037], [2.548, 10.338, 21.846], [9.548, 6.332, 23.42], [9.547, 1.09, 23.429], [2.548, 6.333, 23.42], [2.308, 3.562, 14.874], [9.37, 5.993, 19.756], [0.798, 2.234, 23.845], [5.276, 0.989, 17.271], [6.048, 1.086, 23.427], [1.319, 7.317, 13.316], [3.515, 4.13, 16.277], [3.977, 8.948, 12.161], [6.686, 4.423, 17.793], [6.819, 1.647, 18.294], [1.325, 2.587, 17.17], [0.91, 10.17, 17.949], [9.547, 2.558, 22.035], [4.302, 10.29, 23.802], [2.423, 5.016, 17.757], [4.299, 5.037, 23.79], [9.656, 1.416, 19.095], [9.434, 7.674, 18.382], [0.65, 9.178, 20.21], [4.104, 8.305, 16.486], [9.549, 5.086, 21.833], [6.046, 2.558, 22.034], [7.797, 3.673, 22.316], [2.549, 7.812, 22.038], [2.895, 8.124, 18.158], [2.529, 9.533, 19.551], [2.548, 1.088, 23.428], [7.722, 9.138, 20.028], [0.798, 7.478, 23.849], [8.49, 0.921, 14.955], [7.704, 9.112, 14.464], [1.674, 6.483, 11.653], [10.034, 7.957, 15.574], [10.075, 6.554, 14.11], [2.153, 8.372, 15.763], [5.305, 9.473, 17.85], [5.394, 4.067, 15.055], [0.948, 6.885, 17.26], [1.255, 3.608, 20.086], [1.641, 10.27, 16.087], [5.258, 2.184, 13.921], [6.197, 1.21, 15.502], [0.002, 5.207, 12.502], [3.626, 10.436, 16.22], [8.196, 8.123, 16.333], [6.311, 5.532, 16.168], [8.923, 7.419, 12.764], [0.903, 2.927, 11.613], [0.445, 0.934, 15.092], [0.178, 5.234, 15.481], [9.523, 4.702, 18.374], [4.268, 3.94, 20.197]]}, "structure_after_r2SCAN": {"cell_angstrom": [10.5, 10.5, 29.0], "elements": "O Si Si O Si Si O O O O O O O O Si Si O Si O O Si O Si O O O O O O O O O Si Si Si Si O Si O O O O O O O O O Si Si Si O O Si O Si Si Si O O Si O Si O O O O O O O O Si O O O O Hf O Hf Hf O O Hf O O Hf O O O O O O O O O Hf O O O O Hf Hf O Hf Hf Hf O O Hf O Hf O O Hf Hf Hf O Hf O Hf Hf O Hf O O O O O O O O O O O O Hf O O Hf O O Hf Hf O O Nd O Sn O Sn O O O Nd O Sn Sn O O O Sn Sn O O O O O O", "tags": "00111101010010011110101010000111100000111001111110000100010111100000100121211221211121122222111212121221122221222221121211111112212111122221121211111111111111111111111", "positions_angstrom": [[3.792, 8.636, 7.537], [7.759, 6.128, 5.804], [9.425, 0.689, 8.964], [5.019, 7.813, 14.288], [10.148, 8.933, 8.511], [3.545, 8.999, 10.552], [2.529, 9.743, 5.608], [4.328, 5.14, 9.731], [0.84, 8.974, 7.411], [9.73, 7.391, 8.877], [9.82, 1.981, 7.94], [0.315, 0.647, 5.92], [2.299, 7.985, 10.285], [5.934, 2.507, 5.514], [5.158, 8.145, 8.278], [7.38, 0.707, 11.342], [8.634, 3.428, 11.407], [3.163, 1.156, 8.943], [4.577, 5.81, 15.888], [5.305, 6.587, 7.896], [7.795, 8.412, 12.795], [7.894, 6.068, 7.415], [4.703, 4.934, 11.283], [7.062, 10.428, 5.468], [6.634, 3.041, 9.547], [6.581, 5.103, 5.356], [7.075, 1.338, 7.666], [5.059, 8.904, 5.231], [7.426, 7.683, 5.395], [4.913, 8.455, 9.823], [9.249, 2.308, 16.059], [6.176, 0.6, 10.229], [7.506, 4.08, 10.459], [0.003, 4.905, 5.943], [1.467, 10.311, 6.693], [2.9, 5.617, 5.737], [6.392, 8.9, 7.536], [5.436, 4.038, 5.821], [3.607, 3.786, 11.721], [4.195, 6.315, 12.072], [8.589, 1.158, 10.275], [0.161, 3.307, 5.79], [8.515, 2.015, 5.617], [6.312, 4.76, 11.374], [8.002, 9.865, 12.004], [0.086, 10.141, 9.593], [2.74, 2.572, 9.586], [10.081, 3.502, 12.135], [6.101, 1.606, 8.93], [7.073, 1.446, 6.047], [10.377, 5.223, 7.542], [4.625, 1.343, 8.245], [3.629, 8.592, 5.901], [8.46, 5.108, 9.624], [6.535, 8.962, 5.897], [9.963, 1.967, 6.32], [4.356, 5.309, 8.161], [1.774, 5.005, 10.258], [9.2, 5.596, 5.222], [2.248, 3.522, 10.777], [3.19, 10.496, 10.075], [4.909, 7.732, 12.715], [8.888, 9.909, 8.026], [1.372, 5.433, 5.269], [4.016, 4.548, 5.15], [2.956, 5.472, 7.363], [5.168, 4.098, 7.437], [2.117, 0.875, 7.766], [9.881, 2.632, 13.484], [3.246, 7.139, 5.329], [9.157, 5.873, 8.395], [6.913, 1.603, 12.66], [4.549, 7.133, 23.356], [8.872, 9.736, 16.886], [1.051, 9.948, 23.311], [6.271, 7.762, 18.997], [4.958, 6.087, 18.975], [1.051, 3.328, 21.821], [4.551, 8.579, 21.834], [6.657, 7.172, 16.878], [6.303, 4.743, 21.339], [8.575, 2.556, 17.935], [7.574, 6.155, 19.341], [8.2, 6.12, 14.95], [4.55, 3.327, 21.823], [4.618, 8.623, 19.804], [6.426, 7.787, 12.146], [6.303, 9.993, 21.349], [1.05, 4.693, 23.296], [8.048, 9.947, 23.31], [8.053, 4.694, 23.296], [2.801, 4.742, 21.34], [8.05, 3.558, 19.712], [4.516, 2.241, 15.996], [2.874, 4.944, 19.257], [8.048, 1.889, 23.352], [1.121, 5.982, 19.252], [8.048, 7.134, 23.354], [3.457, 0.646, 18.48], [6.3, 5.989, 22.926], [9.712, 9.531, 18.796], [4.549, 1.887, 23.354], [1.051, 8.581, 21.836], [0.501, 3.107, 15.135], [1.58, 1.639, 18.376], [2.801, 2.213, 21.538], [9.801, 7.466, 21.544], [8.05, 8.58, 21.834], [9.799, 9.993, 21.354], [6.244, 4.516, 19.224], [6.3, 7.466, 21.543], [2.8, 9.994, 21.351], [9.8, 5.988, 22.926], [9.799, 0.746, 22.935], [2.8, 5.989, 22.926], [2.285, 3.713, 14.33], [9.572, 5.588, 19.314], [1.05, 1.89, 23.35], [5.337, 0.673, 17.128], [6.3, 0.742, 22.932], [1.359, 7.138, 13.193], [3.618, 3.982, 15.69], [3.951, 8.933, 12.129], [6.858, 4.092, 17.264], [6.855, 1.502, 18.016], [1.689, 2.415, 16.654], [1.3, 9.962, 17.528], [9.8, 2.214, 21.54], [4.554, 9.945, 23.308], [2.667, 4.784, 17.27], [4.552, 4.693, 23.296], [10.039, 1.17, 18.65], [9.639, 7.381, 17.961], [0.94, 8.861, 19.725], [4.402, 8.029, 16.176], [9.801, 4.742, 21.338], [6.299, 2.214, 21.539], [8.049, 3.328, 21.821], [2.801, 7.468, 21.544], [3.122, 7.789, 17.806], [2.851, 9.269, 19.12], [2.8, 0.744, 22.933], [7.987, 8.806, 19.597], [1.05, 7.134, 23.355], [8.967, 0.416, 14.748], [7.784, 8.832, 14.388], [1.776, 6.505, 11.469], [10.245, 7.871, 15.27], [10.048, 6.394, 13.86], [2.444, 8.057, 15.418], [5.59, 9.237, 17.528], [5.696, 4.027, 14.378], [1.142, 6.658, 16.892], [1.555, 3.287, 19.564], [1.963, 9.976, 15.631], [5.879, 2.146, 14.292], [6.65, 0.665, 15.331], [-0.054, 5.07, 12.355], [3.931, 10.105, 15.842], [8.464, 7.896, 16.201], [6.561, 5.381, 15.76], [9.037, 7.453, 12.484], [0.895, 2.856, 11.386], [0.798, 0.676, 14.674], [0.197, 5.088, 15.267], [9.72, 4.339, 17.883], [4.489, 3.607, 19.646]]}, "notes_on_the_results": {"known_limit": "Where our DFT code holds a lanthanide's 4f shell in the core, it uses pslibrary's PAW files with an added f projector. That projector was set by agreement with VASP, so a repeat in VASP isn't wholly independent. "}, "run_times": ["melt and quench of 2 cells with the learned potential PET-MAD, 64 runs (167 atoms): 2,183 to 5,127 s each on 4 vCPUs (AMD EPYC, Intel Xeon).", "r²SCAN relaxation in our DFT code, 128 runs (167 atoms): 126 to 1,354 s each on 16 vCPUs (AMD EPYC, Intel Xeon).", "HSE06 single point in our DFT code, 3 runs (167 atoms): 932 to 1,155 s each on 16 vCPUs (Intel Xeon)."]}